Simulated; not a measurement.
{"formula": "HoPdGa2", "space_group": "Cmcm", "property": "plasma frequency and Fermi velocity", "method": {"name": "r²SCAN", "program": "Our DFT code and BoltzTraP2 26.3.1", "known_error": "In our tests on 28 metals, its plasma frequencies missed the measured ones by 13% in the median and were mostly too high, most of all in the magnets Fe and FeSn, at 1.7 and 2.6 times the measured."}, "notes": ["BoltzTraP2 interpolated the bands from 630 irreducible k-points. The sums over the Fermi surface are at 300 K, without spin–orbit coupling. The plasma frequency is Drude's, unscreened. All electrons are taken to have one mean free path λ, which isn't calculated. Correlations that make electrons heavier are left out.", "The remaining notes are on the crystal's structure and ground state.", "Ho is calculated as trivalent, with its 4f electrons held in the core, so their moment and levels are left out. Its PAW file is pslibrary's, regenerated with an added f projector that was set by agreement with VASP."], "structure": {"cell": {"a": 4.393, "b": 10.035, "c": 6.55}, "sites": [["Ho", "4c", 0, 0.089, 0.25], ["Pd", "4c", 0, 0.7995, 0.25], ["Ga", "8f", 0, 0.373, 0.054]], "relaxed_in": "r²SCAN", "starting_structure": "a calculated one from the Materials Project"}, "values": {"plasma_frequency_eV": 4.52, "rms_fermi_velocity_1e5_m_per_s": 6.24, "resistivity_times_mean_free_path_1e-16_ohm_m2": 15.7, "lowest_plasma_frequency_eV": 4.43, "highest_plasma_frequency_eV": 4.66, "resistivity_times_mean_free_path_along_best_axis_1e-16_ohm_m2": 13.9, "resistivity_times_mean_free_path_along_worst_axis_1e-16_ohm_m2": 17.0}, "ground_state": {"method": "r²SCAN", "program": "our DFT code", "energy_above_hull_meV_per_atom": 0, "magnetic_order_without_4f_moments": "none"}, "notes_on_the_results": {"notes": ["The plasma frequency is 4.66 eV along a, 4.47 along c and 4.43 along b, with a root mean square of 4.52. On their own k-mesh, these sums have 0.36 states per eV and atom at the Fermi level.", "The resistivity times λ is 13.9 × 10⁻¹⁶ Ω m² along a, 16.4 along c and 17.0 along b, with a harmonic mean of 15.7."]}, "run_times": {"this_property": ["Our DFT code, r²SCAN single point with band energies (8 atoms, 288 k-points, bands at 108 k-points): 23 s on 4 vCPUs (AMD EPYC).", "Our DFT code, r²SCAN single point with band energies, 4 runs (8 atoms, 288 k-points): from 11 s (bands at 240 k-points) to 13 s (bands at 630 k-points) on 16 vCPUs (AMD EPYC), summing to 47 s.", "BoltzTraP2, band interpolation and Boltzmann transport, 3 runs (8 atoms, 6 bands): from 10 s (108 irreducible k-points) to 11 s (240 irreducible k-points) on 4 vCPUs (AMD EPYC), summing to 31 s.", "Together these used 16 vCPU-minutes."]}}